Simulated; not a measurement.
{"formula": "Ru2PtGa3", "space_group": "Cmmm", "property": "optical response and colour of a metal", "method": {"name": "r²SCAN", "program": "dft", "known_error": "In our tests on 21 metals, its reflectance near 633 nm missed the measured one by 4 percentage points in the median, but by 19 to 28 in copper, TiN and AuAl₂, and in an earlier test by 38 in VN."}, "notes": ["The spectrum is that of independent particles, without local fields or spin–orbit coupling. The free electrons' damping isn't calculated, but taken as 0.1 eV. The transitions between bands are smeared by 0.1 eV, and their lifetimes, which would smooth peaks and dips, are left out.", "A reflectance is a flat surface's at normal incidence, and the colour is that of its mirror reflection in daylight. They and ε are means over polarisations. The film is free-standing and has that mean ε, and the sunlight is AM1.5G. The sphere is far smaller than the wavelength, and a value for a range is a mean over photon energy.", "The lowest plasmon is taken as the first energy at which ε₁ rises through zero with an ε₂ under 2, or under 5 if that zero is sharp. The strongest peak of energy loss can lie far higher. Over 8 eV ε₁ often grazes zero, so the plasmon can be many eV wide, and another zero could have counted. Its energy hasn't been tested against measurement."], "values": {"unscreened_plasma_energy_of_free_electrons_eV": 5.01, "least_unscreened_plasma_energy_over_polarisations_eV": 4.37, "polarisation_of_plasmon_and_onset": "along a", "lowest_plasmon_eV": 20.25, "interband_onset_eV": null, "reflectance_percent": {"450 nm": 44, "550 nm": 48, "633 nm": 48, "650 nm": 48}, "permittivity_at_633_nm": {"ε1": 4.5, "ε2": 18}, "interband_ε2": {"0.5 eV": 27, "0.75 eV": 23, "1 eV": 21, "1.25 eV": 16, "1.5 eV": 15, "2 eV": 17, "3 eV": 13, "5 eV": 7.5}, "colour_CIELAB": {"L*": 74, "a*": -2, "b*": 3, "C*": 3}, "sunlight_absorbed_by_an_opaque_piece_percent": 47, "daylight_through_a_10_nm_film_percent": 26, "width_of_hyperbolic_range_eV": 0.0, "absorption_of_a_small_sphere_in_water_um2_per_um3": {"400 to 700 nm": 14, "700 to 1350 nm": 7.4}, "mean_interband_ε2_from_800_to_2500_nm": 20}, "structure": {"cell": {"a": 4.196, "b": 12.725, "c": 3.1}, "sites": [["Ru", "4i", 0, 0.3389, 0], ["Pt", "2a", 0, 0, 0], ["Ga", "2c", 0.5, 0, 0.5], ["Ga", "4j", 0, 0.1739, 0.5]], "relaxed_in": "r²SCAN", "starting_structure": "a guess, made by putting other elements into another crystal's structure, and relaxing or resizing it with learned potentials"}, "ground_state": {"method": "r²SCAN", "program": "dft", "energy_above_hull_meV_per_atom": 0, "magnetic_order": "none"}, "notes_on_the_results": {"notes": ["The free electrons' plasma energy is 5.01 eV (5.6 along a, 5.0 along b and 4.4 along c). The plasmon is given for light polarised along a, where the crystal conducts best. That polarisation's ε₁ first rises through zero at 1.40 eV, but with an ε₂ of 11 that is too damped to count as a plasmon. The lowest zero that is sharp, or has little loss, is the plasmon at 20.25 eV.", "Up to 8 eV, the mean ε₂ of the transitions between bands has a local peak of 12 at 7.1 eV. For light polarised along a, the ε₂ of the transitions between bands is already over 1 at 0.3 eV, the lowest energy that is looked at, so no onset is given. A clear window, in which it stays under 1 just above the plasmon, is looked for only where the plasmon lies under 5 eV.", "At 633 nm, by axis, ε is 7.0 + 15i along a, 4.6 + 15i along b and 1.9 + 23i along c. Depending on the polarisation, it reflects 44% along a, 44% along b and 54% along c, a contrast of 10 points.", "Between 0.5 and 5 eV, a small sphere of it in water absorbs with its most prominent peak at 1.40 eV, where its cross-section for each volume is 10 μm² per μm³ and ε is −2.1 + 12i for the polarisation that absorbs most. By 5 eV that cross-section has risen further, to 47. The sphere's plasmon needs ε₁ near −3.5 and a small ε₂.", "From 0.80 eV to 1.46 eV, ε₁ is negative for one polarisation and positive for another, and that is the widest of several such stretches. But to count as hyperbolic it has to be larger in size than ε₂ in both, and no such range is 0.05 eV wide. Within that stretch it comes nearest at 1.35 eV, where ε is −1.8 + 11i along a, −3.9 + 12i along b and 7.6 + 25i along c."]}, "run_times": {"this_property": ["r²SCAN single point with independent-particle optics (6 atoms, 704 k-points, 352-point k-mesh for the optics, 87 bands, k·p interpolation between the k-points): 76 s on 4 vCPUs (AMD EPYC)."]}}